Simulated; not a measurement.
{"formula": "K2TlVCl6", "space_group": "P-1", "property": "magnetic ground state among collinear orders", "method": {"name": "r²SCAN+U+rVV10 (U = 1 eV on V)", "program": "dft", "known_error": "On oxides and halides with a U in our tests, it told rightly whether a magnet has a net moment or is an antiferromagnet in 158 of 184, missed measured ordered moments by 0.3 μB on average, and gave an order to 10 of 11 that really have none. Its competing phases and elements may have used any of our builds. Put on one zero, their energies agreed within 0.13 meV per atom in nine of ten, but about one magnetic run in fifty ended in another state."}, "notes": ["The moments are spins alone, and a site's is that within a sphere whose radius is about 0.4 of its atom's shortest bond.", "The values with spin–orbit coupling rest on a further run, with no atom moved and the spins started along c. All the others leave it out.", "In our tests on five chlorides and bromides, the gap in r²SCAN with a U was up to 1.5 eV too narrow.", "With a U, an order of the d orbitals can distort a crystal far more than it really does."], "caution": "Some of these results are doubtful; see the notes after them.", "structure": {"cell": {"a": 6.921, "b": 7.2, "c": 7.382, "alpha": 64.72, "beta": 64.28, "gamma": 64.22}, "sites": [["K", "2i", 0.263, 0.2535, 0.2711], ["Tl", "1a", 0, 0, 0], ["V", "1h", 0.5, 0.5, 0.5], ["Cl", "2i", 0.1846, 0.3681, 0.672], ["Cl", "2i", 0.2766, 0.8136, 0.6232], ["Cl", "2i", 0.3929, 0.686, 0.1833]], "relaxed_in": "r²SCAN+U+rVV10 (U = 1 eV on V)", "starting_structure": "a calculated one from the Alexandria database"}, "values": {"magnetic_order": "antiferromagnetic", "kind_of_order_is_decided_in_this_method": false, "net_moment_μB_per_formula_unit": 0.0, "site_moments_μB": {"V": [1.75, -1.75]}, "with_spin_orbit": {"sizes_of_spin_moments_μB": {"V": 1.75}}, "without_it_on_the_same_k_points": {"sizes_of_spin_moments_μB": {"V": 1.75}}, "list_of_orders": [{"order": "the ground state's order (spins opposed in none of the V–V pairs at 6.92 Å, none at 7.20 Å and all at 7.38 Å)", "energy_meV_per_magnetic_atom": -0.4}, {"order": "parallel spins", "energy_meV_per_magnetic_atom": 0}, {"order": "spins opposed in none of the V–V pairs at 6.92 Å, all at 7.20 Å and all at 7.38 Å", "energy_meV_per_magnetic_atom": 0.0}, {"order": "spins opposed in all of the V–V pairs at 6.92 Å, none at 7.20 Å and all at 7.38 Å", "energy_meV_per_magnetic_atom": 0.1}]}, "ground_state": {"method": "r²SCAN+U+rVV10", "program": "dft", "energy_above_hull_meV_per_atom": 43}, "notes_on_the_results": {"notes": ["By their coarse meshes of k-points, the list's energies can be several meV off.", "The lowest orders that were compared lie within 1 meV per magnetic atom of each other, so in this method the crystal would order only below about 10 K, if at all, unless other pairs of spins couple more strongly.", "The crystal's relaxation began in space group R-3 with 10 atoms in the primitive cell, and didn't keep that symmetry.", "The magnetic order is undecided, since the lowest states are too close to rank with confidence. One of them has a net moment of 2.0 μB per formula unit, and the values are for another. Spins are parallel out to 7.20 Å, and opposed in all of the V–V pairs at 7.38 Å and in none at 7.51 Å. The spins form alternating (001) layers, 6.4 Å apart. With its spins parallel, the net moment is 2.00 μB per formula unit, which counts the spin outside the spheres too.", "This is the lowest state found from nine collinear starts. The list's distances and energies, per V, are from rougher runs with fewer k-points, on the structure relaxed from parallel spins. With the full k-points, and relaxed only where that promised a gain, this state lies 0.4 meV per V below parallel spins. Relaxing this order promised next to no gain, so its structure is the one to which the parallel start relaxed. The gap depends on the order: in r²SCAN+U+rVV10 and on the same k-points, another state, with a net moment of 2.0 μB per formula unit, has a gap that is 0.15 eV narrower. The list leaves out further states, from +0.1 up.", "The electrons with a U may settle in several states, and this is the lowest that a search found in this cell. The orbitals with a U have less symmetry than the starting structure, and the atoms were free to follow. A run that starts from free atoms' orbitals, with high parallel spins, ends instead in a metal. That lies 38 meV per atom above the lowest state that a search of the orbitals finds, with both on a starting guess that a learned potential had relaxed and DFT hadn't."]}}